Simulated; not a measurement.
{"series": "cyclo[C(CH2CH3)CH2CHCHCHCH]*, on the clean faces of conductors", "what_changes": "the face", "about": "These values are gathered from the members' own records, and the series may have further members that aren't given here. A pair of members is compared in the methods that have both. The methods disagree on it if two put it in opposite orders, each by more than any stated margin, and it's otherwise too close to tell if one is within that margin. Signs are counted likewise. A percentage is null where the mean size is within the margin. Agreement between methods doesn't show that they're right.", "quantities": [{"quantity": "the energy of 8 CH4(g) → cyclo[C(CH2CH3)CH2CHCHCHCH]* + 10.5 H2(g), in eV", "methods_and_checks": ["Plane-wave PAW DFT. rev-vdW-DF2 made the structures and vibrations, from starts that learned potentials proposed, and r²SCAN+rVV10, optB88-vdW and RPBE are single points on those structures. optB88-vdW is close kin to rev-vdW-DF2, so their agreement shows little, and RPBE has no dispersion, so it binds large fragments too weakly. A star marks what is adsorbed. Each fragment is alone in its cell on a clean face, where a film that grows is crowded and rough. Energies are electronic, with no zero-point energy unless they say so. Against 9 binding energies of H, O and small molecules on Ru, Rh and Ir, derived from measurements, the mean absolute error was 0.33 eV (29% of the mean size) in rev-vdW-DF2, 0.49 (43%) in r²SCAN+rVV10, 0.33 (29%) in optB88-vdW and 0.29 (25%) in RPBE. In rev-vdW-DF2, all of them were too strong. RPBE's error is mostly that of NH₃ and two alkanes, which it binds too weakly or not at all. In rev-vdW-DF2, 7 differences between them of over 0.2 eV (0.61 on average) were 25% off, and 100% had the right sign. So rev-vdW-DF2 missed our pass mark (0.2 eV and 25%, with differences under 50% off and 85% right in sign). Trends between faces are barely tested. No measured case had a halogen, a precursor or a large ligand, or was on Mo or a compound."], "members": [{"member": "Mo(110)", "rev-vdW-DF2": 5.1, "r²SCAN+rVV10": 5.81, "optB88-vdW": 5.26, "RPBE": 8.13}, {"member": "Mo(111)", "rev-vdW-DF2": 5.41, "r²SCAN+rVV10": 6.16, "optB88-vdW": 5.44, "RPBE": 8.25}, {"member": "Mo(321)", "rev-vdW-DF2": 4.88, "r²SCAN+rVV10": 5.51, "optB88-vdW": 5.0, "RPBE": 7.7}, {"member": "Ru(0001)", "rev-vdW-DF2": 4.94, "r²SCAN+rVV10": 5.53, "optB88-vdW": 5.07, "RPBE": 8.21}, {"member": "Ru(10-11)", "rev-vdW-DF2": 4.8, "r²SCAN+rVV10": 5.38, "optB88-vdW": 4.91, "RPBE": 8.04}, {"member": "Ru(10-15)", "rev-vdW-DF2": 4.68, "r²SCAN+rVV10": 5.24, "optB88-vdW": 4.74, "RPBE": 7.62}], "agreement": {"margin": 0.05, "all methods but RPBE": {"on_each_member's_sign": {"agree": 6, "disagree": 0}, "on_each_pair's_order": {"agree": 14, "disagree": 0, "too_close_to_tell": 1}}, "all methods": {"on_each_member's_sign": {"agree": 6, "disagree": 0}, "on_each_pair's_order": {"agree": 11, "disagree": 2, "too_close_to_tell": 2}}, "r²SCAN+rVV10 against rev-vdW-DF2": {"on_each_member's_sign": {"agree": 6, "disagree": 0}, "on_each_pair's_order": {"agree": 14, "disagree": 0, "too_close_to_tell": 1}, "mean_difference": 0.637, "mean_absolute_difference_as_percent_of_the_mean_size": 12.8, "mean_absolute_difference_in_changes_between_members_as_percent_of_their_mean_size": 29.9}, "optB88-vdW against rev-vdW-DF2": {"on_each_member's_sign": {"agree": 6, "disagree": 0}, "on_each_pair's_order": {"agree": 15, "disagree": 0}, "mean_difference": 0.102, "mean_absolute_difference_as_percent_of_the_mean_size": 2.0, "mean_absolute_difference_in_changes_between_members_as_percent_of_their_mean_size": 18.9}, "RPBE against rev-vdW-DF2": {"on_each_member's_sign": {"agree": 6, "disagree": 0}, "on_each_pair's_order": {"agree": 12, "disagree": 2, "too_close_to_tell": 1}, "mean_difference": 3.02, "mean_absolute_difference_as_percent_of_the_mean_size": 60.9, "mean_absolute_difference_in_changes_between_members_as_percent_of_their_mean_size": 76.8}}}]}